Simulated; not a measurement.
{"formula": "TlCuMn2Cl6", "space_group": "C2/c", "property": "relaxed structure and formation energy", "method": {"name": "r²SCAN+U+rVV10 (U = 1.7 eV on Mn)", "program": "our DFT code", "known_error": "On oxides and halides with a U in our tests, it missed measured formation enthalpies by 0.03 eV per atom and volumes by 2% on average. Its competing phases and elements may have used any of our builds. Put on one zero, their energies agreed within 0.13 meV per atom in nine of ten, but about one magnetic run in fifty ended in another state."}, "notes": ["A learned potential took the relaxation's first steps, and DFT finished it. No distortion of lower symmetry was looked for, except any that an order of spins or orbitals brings, so the crystal may be unstable against one.", "The values with spin–orbit coupling rest on a further run, with no atom moved and the spins started along c. All the others leave it out. In our tests on six compounds, our DFT code and VASP differed by 0.01 eV per atom on average in the coupling's effect on the formation energy.", "The hull is built from a list of measured and predicted phases of these elements, in the same method. Most of those were relaxed by a learned potential and then loosely by DFT, which in a few left the potential's cell as it was.", "The energies of the metals with a U, and of O₂, F₂ and Cl₂, each have a shift that is fitted to measured formation enthalpies.", "A label such as Cl1 counts that element's sites, in the structure's order.", "The formation energy is relative to hcp Tl, fcc Cu, Mn's fitted energy and Cl₂'s fitted energy.", "Our list of phases has no other structure of this formula, so none was compared.", "r²SCAN binds monovalent Cu in halides too weakly against divalent Cu and the metal, by 0.3 to 0.5 eV for each Cu atom in our tests against measurement. So it makes the real CuCl, CuBr and CuI unstable, and halides with less Cu too stable.", "In our tests on five chlorides and bromides, the gap in r²SCAN with a U was up to 1.5 eV too narrow.", "With spin–orbit coupling a gap in r²SCAN+U+rVV10 is usually too narrow, so it needn't be nearer the real one than the gap without.", "r²SCAN+U+rVV10 can choose the wrong magnetic order, or give one to a crystal that really has none."], "caution": "Some of these results are doubtful; see the notes after them.", "structure": {"cell": {"a": 13.154, "b": 11.91, "c": 7.29, "beta": 111.28}, "sites": [["Tl", "4e", 0, 0.1622, 0.25], ["Cu", "4e", 0, 0.8287, 0.25], ["Mn", "8f", 0.1848, 0.4338, 0.192], ["Cl", "8f", 0.1222, 0.2728, 0.0001], ["Cl", "8f", 0.122, 0.055, 0.6708], ["Cl", "8f", 0.1294, 0.4094, 0.4712]], "relaxed_in": "r²SCAN+U+rVV10 (U = 1.7 eV on Mn)", "before_relaxation": {"source": "a calculated one from the Alexandria database", "space_group": "C2/c", "cell": {"a": 13.316, "b": 13.42, "c": 7.502, "beta": 112.18}, "sites": [["Tl", "4e", 0, 0.1156, 0.25], ["Cu", "4e", 0, 0.7818, 0.25], ["Mn", "8f", 0.1856, 0.4232, 0.1762], ["Cl", "8f", 0.1076, 0.2696, 0.0442], ["Cl", "8f", 0.1238, 0.0874, 0.7024], ["Cl", "8f", 0.1366, 0.4421, 0.4535]]}}, "values": {"formation_energy_eV_per_atom": -1.235, "energy_above_hull_meV_per_atom": 111, "band_gap_eV": 2.8, "gap_is_direct": false, "least_direct_gap_eV": 2.81, "density_g_per_cm3": 3.69, "volume_Å3_per_atom": 26.6, "magnetic_order": "antiferromagnetic", "kind_of_order_is_decided_in_this_method": true, "net_moment_μB_per_formula_unit": 0.0, "formation_energy_with_spin_orbit_eV_per_atom": -1.216, "band_gap_with_spin_orbit_eV": 2.57, "dimensions_of_bonding": 3, "is_polar": false, "nearest_neighbours_Å": {"Cu–Cl": 2.29, "Mn–Cl": 2.34, "Tl–Cl": 3.12}, "neighbours": {"Tl": "8 Cl at 3.12 to 3.49 Å", "Cu": "4 Cl (2 at 2.29 and 2 at 2.34 Å) [CuCl₄ tetrahedron, angles 99 to 117°]", "Mn": "4 Cl at 2.34 to 2.42 Å [MnCl₄ tetrahedron, angles 105 to 123°]", "Cl1": "1 Cu at 2.29 Å, 1 Mn at 2.34 Å (Cu–Cl–Mn 154°) and 1 Tl at 3.12 Å", "Cl2": "1 Cu at 2.34 Å, 1 Mn at 2.37 Å (Cu–Cl–Mn 126°) and 2 Tl at 3.17 and 3.20 Å", "Cl3": "2 Mn at 2.40 and 2.42 Å (111° apart) and 1 Tl at 3.49 Å"}, "shortest_distances_of_other_pairs_Å": {"Tl–Cu": 3.65, "Mn–Mn": 3.97}, "lowest_mixture_of_other_formulas": [{"formula": "TlMnCl3", "space_group": "Pnma", "share_of_atoms": 0.5, "formation_energy_eV_per_atom": -1.48, "structure_is_from": "the Materials Project"}, {"formula": "MnCl2", "space_group": "R-3m", "share_of_atoms": 0.3, "formation_energy_eV_per_atom": -1.635, "structure_is_from": "the Materials Project"}, {"formula": "Cu3Cl4", "space_group": "I-42m", "share_of_atoms": 0.175, "formation_energy_eV_per_atom": -0.661, "structure_is_from": "OQMD"}, {"formula": "Cu", "share_of_atoms": 0.025}], "energy_above_that_mixture_meV_per_atom": 111}, "notes_on_the_results": {"notes": ["The crystal's relaxation moved far from the starting structure.", "Through its 8 Cl, Tl shares edges with 2 Tl, 3 Cu and 2 Mn, and corners with 6 Mn. Through its 4 Cl, Cu shares edges with 3 Tl, and corners with 4 Mn. Through its 4 Cl, Mn shares an edge with 1 Tl, and corners with 3 Tl, 2 Cu and 2 Mn (Mn–Cl–Mn 111°).", "Occupations of the d shells' natural orbitals, out of 1 for each spin, with U = 1.7 eV on Mn: Mn, majority 1.00 × 2, 0.99 × 3 and minority 0.08, 0.07, 0.06, 0.04, 0.03.", "The band gap is indirect, from the zone-boundary point k = (1, 0, 0) to the zone-boundary point k = (0.5, 0.5, 0). The least direct gap lies at the zone-boundary point k = (0.5, 0.5, 0). Here k is in the reciprocal axes of the conventional cell."]}, "run_times": {"relaxation_and_ground_state": ["The learned potential PET-OMat, first guess at the structure, which DFT may not use (20 atoms): 9 s on 4 vCPUs (AMD EPYC).", "Our DFT code, r²SCAN+U+rVV10 single point, 15 runs (spin-polarised): from 9 s (20 atoms, 12 k-points, light settings) to 35 s (40 atoms, 20 k-points, light settings) on 16 vCPUs (Intel Xeon), summing to 4.4 min.", "Our DFT code, r²SCAN+U+rVV10 single point, 3 runs (20 atoms, 12 k-points, spin-polarised, light settings): 21 to 22 s each on 4 vCPUs (Intel Xeon), summing to 65 s.", "Our DFT code, r²SCAN+U+rVV10 relaxation, 4 runs (20 atoms, spin-polarised): from 10 s (18 k-points, 2 steps) to 79 s (75 k-points, 4 steps) on 16 vCPUs (Intel Xeon), summing to 2.7 min.", "Our DFT code, r²SCAN+U+rVV10 single point with band energies, 3 runs (20 atoms, spin-polarised): from 25 s (12 k-points, bands at 15 k-points) to 81 s (75 k-points, bands at 112 k-points) on 16 vCPUs (Intel Xeon), summing to 2.5 min.", "Our DFT code, r²SCAN+U+rVV10+SOC single point with band energies, 2 runs (20 atoms, 12 k-points): 42 s (with a search for the band edges over many further k-points) and 53 s (bands at 15 k-points) on 16 vCPUs (Intel Xeon).", "Together these used 3.1 vCPU-hours."]}}